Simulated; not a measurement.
{"formula": "Cu2O(SO4)", "space_group": "C2/m", "property": "surface energy and band edges", "of": {"face": "(0 0 1)", "termination": "O, with S at 1.47 Å beneath it as cut"}, "method": {"name": "r²SCAN on a slab, with HSE06 for the band edges that are marked so", "program": "dft", "known_error": "Magnets with a gap are untested, and on ten faces of other crystals ionisation energies were on average 0.8 eV too low in r²SCAN and 0.4 eV off in HSE06, and up to 1.7 and 1.1 too low."}, "notes": ["The slab was started in the crystal's magnetic order, and no other was tried at the face.", "The band edges are the crystal's own, and leave out the face's states in the gap.", "The moments are sizes, for each element's outermost atoms, however deep those lie. Each is within a sphere whose radius is about 0.4 of its atom's shortest bond, so a change in that bond at the face changes the value by that alone.", "The cut isn't flat, but goes round some atoms.", "The cut breaks 6.8 Cu–O (1.91 Å) bonds per nm², for the two new faces together.", "The slab's atoms weren't shaken in DFT, so any distortion that orders the orbitals at the face may have been missed. In our tests with a U on six faces whose ions have a choice of orbitals, shaking lowered two surface energies, by 12 and 23%.", "The slab is bare and stoichiometric. A learned potential (PET-OMat) chose its cut and starting positions, from which r²SCAN relaxed it, with its middle held. A reconstruction may have been missed.", "The remaining notes are on the crystal's structure and ground state.", "r²SCAN can choose the wrong magnetic order, or give one to a crystal that really has none."], "caution": "Some of these results are doubtful; see the notes after them.", "structure": {"cell": {"a": 9.352, "b": 6.302, "c": 7.67, "beta": 122.55}, "sites": [["Cu", "4e", 0.25, 0.25, 0], ["Cu", "4i", 0.0723, 0, 0.2183], ["S", "4i", 0.4014, 0, 0.6842], ["O", "4i", 0.1505, 0, 0.0214], ["O", "4i", 0.2975, 0, 0.4571], ["O", "4i", 0.3012, 0, 0.7782], ["O", "8j", 0.0137, 0.3076, 0.7494]], "relaxed_in": "r²SCAN", "starting_structure": "a measured one from the Crystallography Open Database", "slab": {"atoms": 96, "thickness_A": 19.4, "surface_cell": {"a": 6.3, "b": 9.35, "gamma": 90.0}}}, "values": {"surface_energy_J_per_m2": 0.57, "ionisation_energy_eV": 8.3, "electron_affinity_eV": 7.2, "ionisation_energy_hse06_eV": 9.8, "electron_affinity_hse06_eV": 6.32, "gap_at_face_eV": 0.96, "filled_surface_states_above_valence_top_eV": 0.14, "tensile_surface_stress_averaged_over_directions_N_per_m": 0.0, "outer_atoms_move_out_from_slab_middle_A": {"O": 0.09}, "moment_within_spheres_of_topmost_atoms_μB": {"Cu": 0.61}, "their_moment_within_spheres_in_the_crystal_μB": {"Cu": 0.65}}, "ground_state": {"method": "r²SCAN", "program": "dft", "energy_above_hull_meV_per_atom": 17, "magnetic_order": "antiferromagnetic"}, "notes_on_the_results": {"notes": ["Relaxing moves O atoms by up to 1.0 Å, so the values are of a face that has rearranged, and may no longer end as it was cut.", "The remaining notes are on the crystal's structure and ground state.", "In its magnetic order, a distortion shifts atoms by up to 0.02 Å, which is averaged out in the structure that is given.", "Without a U, the gap in r²SCAN of a compound with moments on an open d shell can be several times too narrow."]}, "run_times": {"this_property": ["The learned potential PET-OMat, first guess at the structure, which DFT may not use (32 atoms): 10 s on 4 vCPUs (Intel Xeon).", "The learned potential PET-OMat, screening and relaxations of candidate slabs, 4 runs: from 4.0 min (at most 96 atoms, 1 face) to 11 min (at most 200 atoms, 7 faces) on 16 vCPUs (Intel Xeon), summing to 28 min.", "r²SCAN relaxation in a fixed cell, 6 runs (spin-polarised, cell with vacuum): from 80 s (64 atoms, 6 k-points, 6 steps) to 14 min (160 atoms, 9 k-points, 8 steps) on 16 vCPUs (AMD EPYC), summing to 29 min.", "r²SCAN single point, 12 runs (spin-polarised): from 32 s (32 atoms, 90 k-points) to 7.4 min (160 atoms, 12 k-points, cell with vacuum) on 16 vCPUs (AMD EPYC), summing to 23 min.", "r²SCAN single point with band energies, 4 runs (spin-polarised): from 16 s (32 atoms, 24 k-points, bands at 1 k-point) to 14 min (160 atoms, 12 k-points, bands at 17 k-points, cell with vacuum) on 16 vCPUs (AMD EPYC), summing to 24 min.", "HSE06 single point with band energies (32 atoms, 24 k-points, bands at 3 k-points, spin-polarised): 3.0 min on 16 vCPUs (AMD EPYC).", "HSE06 single point, 3 runs (spin-polarised, cell with vacuum): from 4.7 min (64 atoms, 6 k-points) to 7.1 min (96 atoms, 4 k-points) on 16 vCPUs (AMD EPYC), summing to 17 min.", "Together these used 33 vCPU-hours.", "These runs were for 3 cuts of its faces together."]}}